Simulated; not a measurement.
{"formula": "CdAs2", "space_group": "Pna2_1", "property": "band gap under pressure", "method": {"name": "r²SCAN+rVV10, from cells of slightly less and more volume with the shape and atoms relaxed, at 0 K", "program": "dft", "known_error": "In our tests of r²SCAN on nine mostly stiff crystals without moments, the gap's dE/d ln V was on average 1.0 eV from the measured one and its dE/dP 7 meV per GPa, though a soft crystal's error per GPa can be many times that."}, "notes": ["The remaining notes are on the crystal's structure and ground state.", "The gap in r²SCAN+rVV10 is typically 20 to 30% too narrow, by our tests."], "caution": "The crystal's structure or ground state is in some doubt; see the notes after the results.", "structure": {"cell": {"a": 10.315, "b": 5.673, "c": 5.546}, "sites": [["Cd", "4a", 0.1514, 0.1091, 0], ["As", "4a", 0.0061, 0.7428, 0.1541], ["As", "4a", 0.1292, 0.434, 0.3407]], "relaxed_in": "r²SCAN+rVV10", "starting_structure": "a calculated one from the Alexandria database"}, "values": {"gap_slope_with_pressure_meV_per_GPa": 58.0, "gap_slope_with_log_volume_eV": -3.05, "least_direct_gap_slope_with_log_volume_eV": -2.67, "hydrostatic_bulk_modulus_GPa": 52.6}, "ground_state": {"method": "r²SCAN+rVV10", "program": "dft", "energy_above_hull_meV_per_atom": 24, "band_gap_eV": 1.24, "magnetic_order": "none"}, "notes_on_the_results": {"notes": ["With 2% less and more volume (steps of 0.02 in ln V), and the shape and atoms relaxed, the pressure changes by +1.10 and −1.00 GPa, which is a bulk modulus of 52.6 GPa. Each 1% of volume changes a by 0.28%, b by 0.35% and c by 0.37%.", "The r²SCAN+rVV10 gap changes by +61 meV when squeezed and by −61 meV when stretched, so dE/d ln V is −3.05 eV and dE/dP is 58.0 meV per GPa.", "The least direct gap changes by +54 meV when squeezed and by −53 meV when stretched, so its dE/d ln V is −2.67 eV and its dE/dP is 50.9 meV per GPa.", "The remaining notes are on the crystal's structure and ground state.", "The crystal lies 24 meV per atom above another structure of this formula, one from the Materials Project in space group I4_122."]}, "run_times": {"this_property": ["r²SCAN+rVV10 relaxation in a fixed cell, 6 runs (12 atoms, 120 k-points): from 14 s (1 step) to 26 s (4 steps) on 16 vCPUs (AMD EPYC), summing to 2.1 min.", "r²SCAN+rVV10 single point with band energies (12 atoms, 36 k-points, bands at 24 k-points): 22 s on 4 vCPUs (AMD EPYC).", "r²SCAN+rVV10 single point with band energies, 2 runs (12 atoms, 36 k-points): 12 s (bands at 53 k-points) and 12 s (bands at 52 k-points) on 16 vCPUs (AMD EPYC).", "Together these used 42 vCPU-minutes."]}}